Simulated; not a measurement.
{"formula": "C12H10MnN4O10", "space_group": "C2/c", "property": "band gap", "method": {"name": "HSE06, without phonons or spin–orbit coupling", "program": "dft", "known_error": "In our tests on eight chalcogenides of divalent manganese, HSE06 missed the measured gap by 0.3 eV on average, and was about 1 eV too narrow in the one oxide."}, "notes": ["HSE06's band edges were sought on its k-mesh, at points where the ground state's bands lie at or near their edges, and where its own levels pointed to a narrower gap. So a place that symmetry doesn't fix is usually taken from those bands, and is only rough.", "Excitations within a partly filled d shell can absorb light far below this gap.", "Coordinates of k are in the reciprocal axes of the conventional cell.", "The remaining notes are on the crystal's structure and ground state.", "r²SCAN+rVV10 can choose the wrong magnetic order, or give one to a crystal that really has none."], "caution": "The crystal's structure or ground state is in some doubt; see the notes after the results.", "structure": {"cell": {"a": 14.279, "b": 8.247, "c": 12.837, "beta": 114.11}, "sites": [["Mn", "4e", 0, 0.0112, 0.25], ["C", "8f", 0.0085, 0.1873, 0.9542], ["C", "8f", 0.0174, 0.2754, 0.4687], ["C", "8f", 0.0568, 0.3183, 0.1514], ["C", "8f", 0.1161, 0.1336, 0.9784], ["C", "8f", 0.1599, 0.1885, 0.6743], ["C", "8f", 0.185, 0.2819, 0.5989], ["O", "8f", 0.0851, 0.2071, 0.2245], ["O", "8f", 0.0789, 0.4654, 0.1697], ["O", "8f", 0.1278, 0.0401, 0.9071], ["O", "8f", 0.1427, 0.4405, 0.872], ["O", "8f", 0.186, 0.1846, 0.0687], ["N", "8f", 0.0631, 0.1453, 0.6478], ["N", "8f", 0.1139, 0.3253, 0.4977], ["H", "8f", 0.1196, 0.516, 0.289], ["H", "8f", 0.1365, 0.4676, 0.4222], ["H", "8f", 0.2174, 0.1519, 0.7568], ["H", "8f", 0.2174, 0.3905, 0.9029], ["H", "8f", 0.2628, 0.3237, 0.6215]], "relaxed_in": "r²SCAN+rVV10", "starting_structure": "a measured one from the Crystallography Open Database"}, "values": {"band_gap_eV": 2.85, "gap_type": "direct", "valence_top_at": "near k = (0.57, 0, −0.48)", "conduction_bottom_at": "near k = (0.57, 0, −0.48)", "least_direct_gap_eV": 2.85}, "ground_state": {"method": "r²SCAN+rVV10", "program": "dft", "energy_above_hull_meV_per_atom": 192, "band_gap_eV": 1.15, "magnetic_order": "antiferromagnetic", "kind_of_order_is_decided_in_this_method": false}, "notes_on_the_results": {"notes": ["The valence bands are as high at Γ, to within 0.01 eV.", "The remaining notes are on the crystal's structure and ground state.", "Its volume ends 5% smaller than in the measured structure from which it began. The calculation leaves out thermal and zero-point expansion.", "The magnetic order is undecided, since the lowest states are too close to rank with confidence.", "The gap depends on the order: in r²SCAN+rVV10 and on the same k-points, another state, with a net moment of 5.0 μB per formula unit, has a gap that is 0.09 eV narrower."]}, "run_times": {"this_property": ["HSE06 single point with band energies (74 atoms, 15 k-points, bands at 7 k-points, spin-polarised): 2.3 min on 32 vCPUs (Intel Xeon)."]}}